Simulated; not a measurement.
{"fragment": "AlH(CH3)Br", "formula": "AlCH4Br", "face": "Al₃Sc(111)", "about": "Part of a network of reactions for the thermal atomic layer deposition of Al3Sc on itself. The slab was cut from the crystal at rev-vdW-DF2's lattice (a = 4.094 Å), and is 7.3 Å thick, with its lowest 50% of atoms held and Al and Sc outermost. In rev-vdW-DF2 it had the lowest surface energy of 9 endings of 5 low-index faces that aren't polar, each in its smallest cell, at chemical potentials midway between those of the film's equilibria with its two neighbouring solids. In rev-vdW-DF2's tests of this slab with Cl, CO and an adatom, a finer k-mesh than the energies' moved an energy of adsorption by up to 0.03 eV (2.3%), a wider cell (where the site was the same) by 0.04 eV (2.8%), and more held layers by 0.11 eV (7.6%), where the percentages are of those energies' mean size.", "method": "Plane-wave PAW DFT. rev-vdW-DF2 made the structures and vibrations, from starts that learned potentials proposed, and r²SCAN+rVV10, optB88-vdW and RPBE are single points on those structures. optB88-vdW is close kin to rev-vdW-DF2, so their agreement shows little, and RPBE has no dispersion, so it binds large fragments too weakly. A star marks what is adsorbed. Each fragment is alone in its cell on a clean face, where a film that grows is crowded and rough. Energies are electronic, with no zero-point energy unless they say so. The slab is Al48Sc16, with its lowest 32 atoms held, in a cell of 1.16 nm² by 25 Å, with a dipole correction. Its k-mesh is 2×2 shifted for structures and 3×3 shifted for energies, which are extrapolated from a Gaussian smearing of 0.2 eV. Each energy had a search for lower electronic states. rev-vdW-DF2's also tested for a magnet, and the other methods have spin only where it found one. Free molecules and solids were relaxed in rev-vdW-DF2 too, in cells and meshes of their own, and each method has one cutoff for them and the slab. Atoms count as bonded within 1.22 times the sum of their covalent radii plus 0.1 Å, and hollows of different stacking aren't told apart. Wavenumbers are with the slab held still, so by the reduced mass the stretch of a bond to one of its atoms is too low, by up to about half where that atom is much the lighter.", "search": "The learned potential PET-MAD relaxed 112 starts, which were made by docking it at random sites. It then tried 64 changes to the lowest. Another learned potential relaxed 144 more starts. DFT relaxed 5 of the proposed structures.", "known_errors": ["Against 9 binding energies of H, O and small molecules on Ru, Rh and Ir, derived from measurements, the mean absolute error was 0.33 eV (29% of the mean size) in rev-vdW-DF2, 0.49 (43%) in r²SCAN+rVV10, 0.33 (29%) in optB88-vdW and 0.29 (25%) in RPBE. In rev-vdW-DF2, all of them were too strong. RPBE's error is mostly that of NH₃ and two alkanes, which it binds too weakly or not at all. In rev-vdW-DF2, 7 differences between them of over 0.2 eV (0.61 on average) were 25% off, and 100% had the right sign. So rev-vdW-DF2 missed our pass mark (0.2 eV and 25%, with differences under 50% off and 85% right in sign). Trends between faces are barely tested. No measured case had a halogen, a precursor or a large ligand, or was on Mo or a compound.", "In all 26 whole reactions that were checked against tabulated enthalpies (of metal halides, carbonyls and RuO₄), all four methods put the way from the gaseous precursor to the film too far uphill, by a mean 1.6 to 1.9 eV a molecule (47% to 57% of the mean size). Their spread doesn't show this error, and how it's shared among the steps is unknown.", "A random 75 early fragments were searched again, about three times as hard and from another seed. In rev-vdW-DF2 that found a state over 0.1 eV lower (3% of a mean formation energy) in 6 of them, by at most 0.8 eV. The larger ones among them had had about 50 to 65 starts on PET-MAD, where later ones have 112."], "first_starts_that_became_something_else_on_PET-MAD": {"Al(CH3)Br* + H*": 8, "AlH(CH3)* + Br*": 4, "AlHBr* + CH3*": 1, "AlH* + CH3* + Br*": 1}, "adsorption_energy_eV": {"reaction": "AlH(CH3)Br(g) → AlH(CH3)Br*", "rev-vdW-DF2": -1.8, "r²SCAN+rVV10": -1.95, "optB88-vdW": -1.78, "RPBE": -1.04, "range": "0.91 eV, 55% of their mean size (0.17 eV without RPBE)", "signs": "agree"}, "formation_energy_eV": {"reaction": "Al(solid) + HBr(g) + CH4(g) → AlH(CH3)Br* + 0.5 H2(g)", "rev-vdW-DF2": -1.81, "r²SCAN+rVV10": -1.9, "optB88-vdW": -2.01, "RPBE": -1.04, "range": "0.97 eV, 57% of their mean size (0.20 eV without RPBE)", "signs": "agree"}, "desorption": {"about": "Whole, by detailed balance with an ideal gas, assuming that every collision sticks with no barrier, on 15 sites a nm². It may react sooner. The adsorbate's atoms vibrate harmonically on a rigid slab, with imaginary modes and those under 50 cm⁻¹ raised to that, which understates the entropy of what is loosely bound.", "°C": [200, 300, 400], "rev-vdW-DF2_zero_point_change_on_adsorbing_eV": 0.01, "free_energy_of_adsorption_at_10_Pa_eV": {"rev-vdW-DF2": [-0.48, -0.22, 0.04], "r²SCAN+rVV10": [-0.64, -0.38, -0.12], "optB88-vdW": [-0.47, -0.21, 0.05], "RPBE": [0.27, 0.53, 0.79]}, "log10_rate_constant_per_s": {"rev-vdW-DF2": [-1.3, 1.9, 4.1], "r²SCAN+rVV10": [-3.0, 0.5, 2.9], "optB88-vdW": [-1.2, 2.0, 4.2], "RPBE": [6.7, 8.5, 9.7], "range": [9.7, 8.0, 6.8], "range_without_RPBE": [1.8, 1.5, 1.3]}}, "in_rev-vdW-DF2": {"bonded": "Al to 2 Al and 1 Sc; Br to 1 Sc; H to 1 Al and 1 Sc", "bonds_to_the_slab_Å": {"Al1–Al(s)": [2.62, 2.94], "Al1–Sc(s)": [2.9], "Br2–Sc(s)": [2.88], "H7–Al(s)": [1.82], "H7–Sc(s)": [2.11]}, "own_bonds_Å": {"Al1–Br2": 2.43, "Al1–C3": 1.96, "C3–H4": 1.1, "C3–H5": 1.1, "C3–H6": 1.1, "Al1–H7": 1.91}, "bader_charge_e": -0.97, "bader_charges_e": {"Al1": 1.36, "Br2": -0.77, "C3": -0.72, "H4": 0.01, "H5": 0.01, "H6": 0.01, "H7": -0.88}, "work_function_eV": {"clean": 4.43, "with_it": 4.43}, "d_band_centre_of_the_bonded_atoms_when_clean_eV": 1.95, "largest_move_of_a_slab_atom_Å": 0.18, "wavenumbers_cm-1": "38 42 63 85 90 120 143 204 274 611 637 649 672 894 1138 1168 1392 1397 2937 3014 3026", "poses_and_their_eV_above_it_on_the_structures_mesh": [["Al to 2 Al and 1 Sc; Br to 1 Sc; H to 1 Al and 1 Sc", 0.0], ["Al to 2 Al and 1 Sc; Br to 1 Sc; H to 1 Al", 0.02]], "structure_Å": "Al1 0.00 0.00 2.12; Br2 2.10 1.02 2.80; C3 -1.22 -0.16 3.64; H4 -1.42 0.83 4.07; H5 -2.18 -0.62 3.35; H6 -0.76 -0.79 4.42; H7 -0.19 1.60 1.10; Sc(s) 1.55 1.18 -0.02; Al(s) -1.42 1.18 -0.17; Al(s) 0.18 -1.44 -0.06"}, "doubts": ["Some of these results are doubtful; see the notes after them."], "notes_on_the_results": {"doubts": ["In DFT 3 of its 5 starts didn't stay whole, and the lowest of those became AlH(CH3)* + Br*, so this minimum may be a high and short-lived one, whose energy is no guide to how strongly the face binds it."]}, "run_times": ["a search for a fragment's poses with the learned potential PET-MAD (71 atoms): 536 s on 16 vCPUs (AMD EPYC).", "relaxations with a learned potential, and not DFT (71 atoms): 13 s on one shared H100.", "rev-vdW-DF2 relaxation of a slab, 6 runs (64 to 71 atoms): 17 to 257 s each on 16 vCPUs (AMD EPYC).", "rev-vdW-DF2 single point on a slab, with a search for lower electronic states, 3 runs (64 to 71 atoms): 14 to 188 s each on 16 vCPUs (AMD EPYC).", "r²SCAN+rVV10 single point on a slab, with a search for lower electronic states, 2 runs (64 to 71 atoms): 59 to 136 s each on 16 vCPUs (AMD EPYC, Intel Xeon).", "optB88-vdW single point on a slab, with a search for lower electronic states, 2 runs (64 to 71 atoms): 23 to 44 s each on 16 vCPUs (AMD EPYC).", "RPBE single point on a slab, with a search for lower electronic states, 2 runs (64 to 71 atoms): 12 to 29 s each on 16 vCPUs (AMD EPYC).", "rev-vdW-DF2 force constants of an adsorbate by finite differences in the DFT code, 2 runs (71 atoms): 217 to 432 s each on 16 vCPUs (AMD EPYC)."]}